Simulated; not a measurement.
{"formula": "MgCo2S4", "space_group": "Fd-3m", "property": "elastic stiffness", "method": {"name": "r²SCAN, from the stresses under strains of about 1% with the atoms relaxed, at 0 K", "program": "dft", "known_error": "In our tests of r²SCAN on semiconductors and insulators without moments, the bulk modulus was typically 6% from the measured one (167 crystals), and the shear modulus 4%, mostly too high (57)."}, "notes": ["The constants are the independent ones, in Voigt's notation.", "The first three moduli are a polycrystal's, as Hill's means of Reuss's and Voigt's bounds, and they give the sound speeds and the Debye temperature. The hydrostatic bulk modulus is a single crystal's, in the limit of zero pressure. The minimum conductivity is Cahill's estimate of what vibrations alone would carry in the same solid fully disordered, at high temperature, and isn't the crystal's.", "An elastically stable crystal can still have unstable vibrations.", "The remaining notes are on the crystal's structure and ground state.", "The gap in r²SCAN is typically 20 to 30% too narrow, by our tests."], "values": {"bulk_modulus_GPa": 107, "shear_modulus_GPa": 46.8, "young_modulus_GPa": 122, "poisson_ratio": 0.31, "elastically_stable": true, "elastic_constants_GPa": {"C11": 147, "C12": 86.6, "C44": 62.6}, "density_g_per_cm3": 3.87, "hydrostatic_bulk_modulus_GPa": 107, "bulk_modulus_bounds_GPa": [107, 107], "shear_modulus_bounds_GPa": [43.8, 49.7], "universal_anisotropy_index": 0.66, "bulk_over_shear_modulus": 2.28, "young_moduli_along_x_y_z_GPa": [82.9, 82.9, 82.9], "linear_compressibilities_along_x_y_z_per_TPa": [3.12, 3.12, 3.12], "longitudinal_sound_speed_km_per_s": 6.61, "transverse_sound_speed_km_per_s": 3.48, "mean_sound_speed_km_per_s": 3.89, "debye_temperature_K": 454, "minimum_lattice_thermal_conductivity_W_per_m_K": 1.2}, "structure": {"origin_choice": 2, "cell": {"a": 9.758}, "sites": [["Mg", "8a", 0.125, 0.125, 0.125], ["Co", "16d", 0.5, 0.5, 0.5], ["S", "32e", 0.2674, 0.2674, 0.2674]], "relaxed_in": "r²SCAN", "starting_structure": "a calculated one from the Materials Project"}, "ground_state": {"method": "r²SCAN", "program": "dft", "energy_above_hull_meV_per_atom": 71, "magnetic_order": "none"}, "run_times": {"this_property": ["r²SCAN relaxation in a fixed cell for the elastic constants, 2 runs (14 atoms, 5×5×5 k-mesh): 10 s (3 steps) and 11 s (4 steps) on 16 vCPUs (AMD EPYC).", "r²SCAN relaxation in a fixed cell for the elastic constants (14 atoms, 5×5×5 k-mesh, 1 step): 10 s on 4 vCPUs (AMD EPYC).", "Together these used 6.3 vCPU-minutes."]}}